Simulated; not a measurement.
{"formula": "Zn4O3S", "space_group": "I-42m", "property": "surface energy and band edges", "of": {"face": "(1 1 0)", "terminations": ["Zn2OS, with Zn at 1.51 Å beneath it as cut", "Zn, with 2 O at 0.18 Å beneath it as cut"]}, "method": {"name": "r²SCAN on a slab, with HSE06 for the band edges that are marked so", "program": "dft", "known_error": "In our tests on ten faces, ionisation energies were on average 0.4 eV off in HSE06 and 0.8 in r²SCAN, and up to 1.1 and 1.7 too low (MgO), and seven faces' affinities 0.3 and 0.4 eV off on average, and up to 0.9 and 1.2; the surface energy is untested."}, "notes": ["The band edges are the crystal's own, and leave out the face's states in the gap, which either side may hold.", "The cut breaks 9.5 Zn–O (1.98 to 2.01 Å) and 3.2 Zn–S (2.27 Å) bonds per nm², for the two new faces together.", "The slab's two sides differ, so its energy and stress are their means, and any pair of numbers is in the order of the terminations.", "The slab is bare and stoichiometric. A learned potential (PET-OMat) chose its cut and starting positions, from which r²SCAN relaxed it, with its middle held. A reconstruction may have been missed.", "The remaining notes are on the crystal's structure and ground state.", "The gap of an oxide of Zn, Cd, In or tetravalent Sn in r²SCAN is often half the real one."], "values": {"mean_surface_energy_J_per_m2": 0.82, "ionisation_energy_eV": [6.65, 5.7], "electron_affinity_eV": [5.32, 4.38], "ionisation_energy_hse06_eV": [7.33, 6.34], "electron_affinity_hse06_eV": [4.98, 3.99], "filled_surface_states_above_valence_top_eV": 0.11, "mean_tensile_surface_stress_averaged_over_directions_N_per_m": -0.2, "outer_atoms_move_out_from_slab_middle_A": [{"O": -0.1, "S": 0.37, "Zn": -0.38}, {"Zn": -0.25}]}, "structure": {"cell": {"a": 4.782, "c": 9.38}, "sites": [["Zn", "8i", 0.2231, 0.2231, 0.1367], ["O", "2a", 0, 0, 0], ["O", "4d", 0, 0.5, 0.25], ["S", "2b", 0, 0, 0.5]], "relaxed_in": "r²SCAN", "starting_structure": "a calculated one from the Open Quantum Materials Database", "slab": {"atoms": 48, "thickness_A": 20.3, "surface_cell": {"a": 5.78, "b": 5.78, "gamma": 108.4}}}, "ground_state": {"method": "r²SCAN", "program": "dft", "energy_above_hull_meV_per_atom": 68, "magnetic_order": "none"}, "run_times": {"this_property": ["The learned potential PET-OMat, first guess at the structure, which DFT may not use (8 atoms): 13 s on 4 vCPUs (AMD EPYC).", "The learned potential PET-OMat, screening and relaxations of candidate slabs, 3 runs (at most 128 atoms): from 54 s (1 face) to 5.7 min (12 faces) on 16 vCPUs (AMD EPYC), summing to 7.6 min.", "r²SCAN relaxation in a fixed cell, 6 runs (cell with vacuum): from 11 s (24 atoms, 16 k-points, 3 steps) to 50 s (80 atoms, 8 k-points, 4 steps) on 16 vCPUs (AMD EPYC), summing to 2.3 min.", "r²SCAN single point, 6 runs (cell with vacuum): from 15 s (40 atoms, 25 k-points) to 54 s (80 atoms, 10 k-points) on 16 vCPUs (AMD EPYC), summing to 2.4 min.", "r²SCAN single point, 8 runs: from 6 s (8 atoms, 128 k-points) to 37 s (32 atoms, 16 k-points, cell with vacuum) on 4 vCPUs (AMD EPYC), summing to 2.6 min.", "r²SCAN single point with band energies, 3 runs (cell with vacuum): from 32 s (40 atoms, 25 k-points, bands at 24 k-points) to 80 s (80 atoms, 10 k-points, bands at 18 k-points) on 16 vCPUs (AMD EPYC), summing to 2.5 min.", "r²SCAN single point with band energies, 2 runs (8 atoms, bands at 1 k-point): 7 s (75 k-points) and 8 s (147 k-points) on 4 vCPUs (AMD EPYC).", "HSE06 single point with band energies (8 atoms, 147 k-points, bands at 1 k-point): 20 s on 16 vCPUs (AMD EPYC).", "HSE06 single point, 3 runs (cell with vacuum): from 27 s (24 atoms, 9 k-points) to 85 s (56 atoms, 3 k-points) on 16 vCPUs (AMD EPYC), summing to 2.6 min.", "Together these used 4.9 vCPU-hours.", "These runs were for 3 cuts of its faces together."]}}